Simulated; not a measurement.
{"film": "amorphous Ga₂O₃", "guest": "Mg", "charge": "+2", "method": "Plane-wave PAW DFT in our DFT code, at Γ, in fixed periodic cells with one added atom of the guest. Many starts were proposed by a learned potential, and r²SCAN found every structure here, with a cutoff of 330 eV, coarse grids and a held total spin. Energies are single points at those structures, with a free spin and the program's search for lower electronic states, in r²SCAN, r²SCAN+rVV10 and PBEsol at 570 eV, and in HSE06 and DD-PBE0 at 510 eV. (The cutoffs are smooth, and the program's warnings quote their upper ends, 10% higher.) Another method may prefer another site, spin or path than r²SCAN's. DD-PBE0 is PBE0 with 1/ε∞ of exact exchange, here 0.29. A full shell with a wide gap was tested for a magnetic state only in r²SCAN. There is no spin–orbit coupling, and no thermal or zero-point term. A cell's highest filled and lowest empty Kohn–Sham levels are given where they lie at the guest, shifted for its images, which can put them outside the gap.", "cells": "The film is modelled by 6 periodic cells, with no surface, which were chosen from 8 for a low energy and a wide gap. First the learned potential PET-MAD-S 1.6 quenched them from the melt at a median rate of about 50 K/ps, with springs to keep hot anions from pairing. r²SCAN, in an earlier build of our DFT code, then aged each by keeping whichever of over 100 local disturbances lowered it, and r²SCAN+rVV10 relaxed it to zero stress. This record uses 2 of them.", "check_against_measurements": "This film and charge haven't been checked. In the method's main check, which it missed, singly charged ions' barriers in SiO₂ and As₂Se₃ were about a quarter too low. Six looser comparisons were from 56% too low to 31% too high, and four disputed or doubtful measurements were missed by factors of 2 to 9.", "known_errors": "Cells' barriers scatter by a median 21% of their mean. A missed chain leaves a barrier too high, and a missed site too low. Searched twice as hard from another seed, 11 barriers under 2.8 eV moved by a mean of 7% (37% at worst). Higher ones are usually too high: 11 moved by a mean of 12% (39% at worst), mostly downwards. The RPA, at r²SCAN's structures, differed from 113 full shells' barriers by a mean of 4%, and VASP's r²SCAN from 14 barriers by 1%. In cells four times as large, 9 barriers at charge +1 moved by a mean of 1.4%, and 3 other saddles weren't found again. Real films have rarer and deeper traps, and other defects, than a few small cells do.", "film_alone": {"atoms_in_a_cell": {"Ga": 42, "O": 63}, "density_g_per_cm3": 5.33, "r²SCAN_permittivity_at_Γ_as_a_median_of_three_cells": {"static": 11.27, "optical": 3.47}, "gap_at_Γ_eV": {"r²SCAN": 2.6, "r²SCAN+rVV10": 2.55, "PBEsol": 1.95, "HSE06": 3.78, "DD-PBE0": 4.93}}, "definitions": "A cell's barrier is the highest top on the lowest chain of hops found that takes the guest from its lowest site to a site at least 10 Å away, and counts from the lowest site. The search, in r²SCAN, pulled the guest from the low sites in many directions, ran elastic bands between some of them, converged the saddles that mattered, and relaxed to both sides of each. The other methods were run only at the first site and r²SCAN's one or two highest tops, so they can miss their own highest. It's that atom's own barrier, with no field and no other defect. The charge is the whole cell's, and the barrier has no correction for its images. The film's strain energy is that of its atoms as they stand, with the guest taken away, over the untouched film. Its lasting change compares the last site with the first, each emptied and relaxed. Two of the film's atoms count as bonded up to 0.33 Å over their covalent radii's sum, unless both are Si, Ge, B or P and they share two or more N, O or C neighbours. A bond is listed as broken or made only if their distance also changes by over 0.5 Å, and a metal's contacts with metals, Si or Ge aren't listed.", "this_charge's_mean_energy_over_the_stablest_at_mid-gap_eV": {"r²SCAN": 0.0, "HSE06": 0.0}, "mean_barrier_eV": {"r²SCAN": 3.14, "r²SCAN+rVV10": 3.14, "PBEsol": 2.92, "HSE06": 3.18, "DD-PBE0": 3.25}, "methods_spread_percent_of_r²SCAN's": 11, "methods_agree_on_the_cells'_order": true, "rates": {"about": "log₁₀ of the rate a second of such a move, from each method's mean barrier, with an assumed prefactor of 10¹³ a second, no field, and the film and the charge unchanged. An error of 0.2 eV is 1.5 powers of ten at 400 °C.", "100 °C": {"r²SCAN": -29.4, "r²SCAN+rVV10": -29.4, "PBEsol": -26.4, "HSE06": -29.9, "DD-PBE0": -30.9, "r²SCAN's_slowest_and_fastest_cells": [-31.5, -27.5]}, "400 °C": {"r²SCAN": -10.5, "r²SCAN+rVV10": -10.5, "PBEsol": -8.9, "HSE06": -10.8, "DD-PBE0": -11.3, "r²SCAN's_slowest_and_fastest_cells": [-11.6, -9.4]}}, "by_cell": {"cell 1": {"search": "18 paths that a learned potential proposed, 242 pulls and 11 bands met 129 sites and 56 converged saddles, in 9,922 force calls, of which the last 4,862 gained little or nothing.", "barrier_eV": {"r²SCAN": 3.29, "r²SCAN+rVV10": 3.3, "PBEsol": 3.12, "HSE06": 3.33, "DD-PBE0": 3.43}, "r²SCAN": {"lowest_site": {"film's_bonds_changed": {"broken": {"Ga–O": 2}, "made": {"Ga–O": 2}}, "neighbours_Å": "O 1.95, O 1.98, O 2.03, O 2.07", "guest's_Bader_charge_e": 1.76, "cell's_moment_μB": 0, "film's_strain_energy_eV": 2.2, "atoms_within_3.6_Å_of_the_guest_xyz": "O -0.11 -0.06 -1.94; O 1.84 0.46 0.57; O -0.06 -1.64 1.20; O -0.58 1.18 1.59; Ga 1.84 -1.06 1.77; Ga 1.38 1.80 1.77; O -0.98 -2.77 -1.06; Ga -1.66 -0.61 -2.80; O 0.37 2.86 -1.71; Ga -2.40 1.56 1.75; Ga -0.58 0.16 3.32; Ga 1.46 -0.52 -3.00; O 1.37 0.27 3.09; O -3.34 0.93 0.22; Ga -1.97 -2.10 1.97; Ga -0.06 -3.48 0.53; O -2.38 -0.34 2.66"}, "highest_top": {"distance_from_the_lowest_site_Å": 7.5, "film's_bonds_changed_since_then": {"broken": {"Ga–O": 4}, "made": {"Ga–O": 3}}, "neighbours_Å": "O 1.96, O 1.97, O 2.04, O 2.13, O 2.16, O 2.30", "guest's_Bader_charge_e": 1.75, "cell's_moment_μB": 0, "film's_strain_energy_eV": 3.53, "atoms_within_3.6_Å_of_the_guest_xyz": "O -1.78 0.66 0.46; O 0.34 0.61 -1.85; O 0.63 1.40 1.35; O 0.11 -1.37 1.62; O -1.02 -1.75 -0.74; O 2.26 -0.44 -0.02; Ga -1.95 -1.22 1.12; Ga 1.86 0.01 1.77; Ga 1.89 -0.35 -1.90; Ga -1.14 2.33 1.32; Ga -1.32 0.22 -2.60; Ga 0.03 -3.14 0.56; O 0.84 3.25 -1.02"}, "hops": [{"top_eV": 1.92, "neighbours_at_the_top_Å": "O 1.82, O 1.93, O 2.01, O 2.39", "next_site_eV": 1.11, "neighbours_there_Å": "O 1.99, O 2.05, O 2.07, O 2.11, O 2.26", "guest_moves_Å": 5.0, "film's_largest_move_Å": 0.7, "lesser_sites_passed": 7}, {"top_eV": 1.97, "neighbours_at_the_top_Å": "O 1.97, O 2.06, O 2.07, O 2.09, O 2.19", "next_site_eV": 1.23, "neighbours_there_Å": "O 1.91, O 2.05, O 2.08, O 2.18, O 2.22, O 2.29", "guest_moves_Å": 3.7, "film's_largest_move_Å": 2.0, "lesser_sites_passed": 4}, {"top_eV": 3.16, "neighbours_at_the_top_Å": "O 1.98, O 2.01, O 2.13, O 2.23, O 2.32", "next_site_eV": 2.3, "neighbours_there_Å": "O 1.94, O 2.03, O 2.07, O 2.15, O 2.44, O 2.65", "guest_moves_Å": 2.3, "film's_largest_move_Å": 2.0, "lesser_sites_passed": 2}, {"top_eV": 2.78, "neighbours_at_the_top_Å": "O 1.87, O 1.91, O 2.14, O 2.18", "next_site_eV": 1.73, "neighbours_there_Å": "O 1.91, O 1.93, O 1.98, O 2.12, O 2.22", "guest_moves_Å": 1.8, "film's_largest_move_Å": 1.4, "lesser_sites_passed": 2}, {"top_eV": 3.29, "neighbours_at_the_top_Å": "O 1.96, O 1.97, O 2.04, O 2.13, O 2.16, O 2.30", "next_site_eV": 0.53, "neighbours_there_Å": "O 1.95, O 2.05, O 2.05, O 2.06, O 2.56", "guest_moves_Å": 2.6, "film's_largest_move_Å": 2.6, "lesser_sites_passed": 1}, {"top_eV": 0.93, "neighbours_at_the_top_Å": "O 1.88, O 1.91, O 1.94", "next_site_eV": 0.0, "neighbours_there_Å": "O 1.95, O 1.98, O 2.03, O 2.07", "guest_moves_Å": 2.5, "film's_largest_move_Å": 0.9, "lesser_sites_passed": 2}], "film's_bonds_changed_at_the_end": "none", "lasting_change_in_the_film_eV": 0.0}}, "cell 2": {"search": "3 paths that a learned potential proposed, 521 pulls and 18 bands met 202 sites and 57 converged saddles, in 18,208 force calls, of which the last 5,194 gained little or nothing. It had gone on from a lower site that was found after it first ended.", "barrier_eV": {"r²SCAN": 3.0, "r²SCAN+rVV10": 2.98, "PBEsol": 2.73, "HSE06": 3.04, "DD-PBE0": 3.08}, "r²SCAN": {"lowest_site": {"film's_bonds_changed": {"broken": {"Ga–O": 21}, "made": {"Ga–O": 18}}, "neighbours_Å": "O 1.91, O 1.98, O 2.06, O 2.08, O 2.23", "guest's_Bader_charge_e": 1.75, "cell's_moment_μB": 0, "highest_filled_level": {"over_the_film's_valence_edge_eV": -0.51, "share_on_the_guest": 0.01}, "film's_strain_energy_eV": 2.67, "atoms_within_3.6_Å_of_the_guest_xyz": "O -0.34 0.62 1.77; O 1.15 1.29 -0.96; O 1.65 -1.23 0.06; O -1.02 -1.70 0.63; O -1.23 0.83 -1.67; Ga 0.51 0.50 -2.61; Ga -0.87 -1.08 2.52; Ga 2.24 -1.18 1.77; Ga -0.68 2.41 1.88; Ga -0.63 -3.14 -0.43; Ga -1.26 2.71 -1.46; Ga 2.14 -2.03 -1.57; O -1.79 2.84 0.33; O 2.09 -0.53 -2.69; O 0.93 -1.84 2.83; Ga 2.87 1.81 -1.12; O -0.70 -0.82 -3.42"}, "highest_top": {"distance_from_the_lowest_site_Å": 6.5, "film's_bonds_changed_since_then": {"broken": {"Ga–O": 1}, "made": {"Ga–O": 2}}, "neighbours_Å": "O 1.90, O 2.02, O 2.03, O 2.09", "guest's_Bader_charge_e": 1.75, "cell's_moment_μB": 0, "film's_strain_energy_eV": 3.29, "atoms_within_3.6_Å_of_the_guest_xyz": "O -1.63 0.96 -0.16; O 0.19 0.09 -2.01; O 0.65 -1.28 1.43; O 2.08 0.08 0.18; Ga -1.60 0.63 -2.01; Ga 2.02 -1.85 0.06; O -1.99 -1.71 0.82; Ga 1.71 0.27 2.15; O 0.98 2.40 -1.47; Ga 2.48 1.55 -0.82; O 1.39 2.10 1.72; O -1.66 -1.61 -2.04; Ga -0.69 -2.49 1.93; Ga 0.18 -1.58 -2.84; O 1.98 -1.75 -1.98; Ga -2.30 2.39 0.82; Ga -3.27 -0.39 1.20"}, "hops": [{"top_eV": 2.51, "neighbours_at_the_top_Å": "O 1.93, O 2.01, O 2.02, O 2.36, O 2.56", "next_site_eV": 2.2, "neighbours_there_Å": "O 1.91, O 1.97, O 2.03, O 2.04, O 2.47", "guest_moves_Å": 2.3, "film's_largest_move_Å": 1.4, "lesser_sites_passed": 1}, {"top_eV": 2.61, "neighbours_at_the_top_Å": "O 1.87, O 1.88, O 1.91", "next_site_eV": 2.16, "neighbours_there_Å": "O 1.95, O 2.00, O 2.03, O 2.11, O 2.16", "guest_moves_Å": 2.0, "film's_largest_move_Å": 0.6}, {"top_eV": 3.0, "neighbours_at_the_top_Å": "O 1.90, O 2.02, O 2.03, O 2.09", "next_site_eV": 1.2, "neighbours_there_Å": "O 1.96, O 1.97, O 2.03, O 2.09, O 2.21", "guest_moves_Å": 3.8, "film's_largest_move_Å": 1.8, "lesser_sites_passed": 3}, {"top_eV": 2.28, "neighbours_at_the_top_Å": "O 1.94, O 2.02, O 2.02, O 2.10, O 2.20, O 2.38", "next_site_eV": 1.87, "neighbours_there_Å": "O 2.00, O 2.05, O 2.07, O 2.13, O 2.15, O 2.33", "guest_moves_Å": 1.8, "film's_largest_move_Å": 2.0, "lesser_sites_passed": 1}, {"top_eV": 2.79, "neighbours_at_the_top_Å": "O 1.89, O 1.90, O 1.90, O 2.42", "next_site_eV": 2.57, "neighbours_there_Å": "O 1.86, O 1.91, O 1.92, O 2.08", "guest_moves_Å": 1.7, "film's_largest_move_Å": 1.1, "lesser_sites_passed": 3}, {"top_eV": 2.74, "top_is": "the highest point of a pull or a band, as no saddle converged", "neighbours_at_the_top_Å": "O 1.89, O 1.96, O 2.01, O 2.04", "next_site_eV": 1.7, "neighbours_there_Å": "O 1.97, O 2.06, O 2.11, O 2.12, O 2.21", "guest_moves_Å": 2.3, "film's_largest_move_Å": 0.8, "lesser_sites_passed": 2}], "film's_bonds_changed_at_the_end": {"broken": {"Ga–O": 8}, "made": {"Ga–O": 10}}, "lasting_change_in_the_film_eV": 0.18}}}, "doubts": ["Some of these results are doubtful; see the notes after them."], "notes_on_the_results": {"doubts": ["In cell 1 the guest leaves the film damaged, so a lower way probably exists, which may be a collective one."]}, "run_times": ["further relaxations at one charge, in r²SCAN at the searches' cutoff, in our DFT code, 2 runs (106 atoms): 1,186 to 1,223 s each on 8 vCPUs (Intel Xeon).", "a stretch of the search for hops, in r²SCAN at the searches' cutoff, in our DFT code, 6 runs (106 atoms): 1,109 to 7,892 s each on 16 vCPUs (AMD EPYC, AMD EPYC 9755, Intel Xeon).", "searches for saddles and their ends with a learned potential, and not DFT, 4 runs (106 atoms): 239 to 519 s each on one shared H100.", "saddles from proposed paths, in r²SCAN at the searches' cutoff, in our DFT code (106 atoms): 6,230 s on 8 vCPUs (AMD EPYC).", "bands that could complete a lower chain, in r²SCAN at the searches' cutoff, in our DFT code, 2 runs (106 atoms): 27 to 50 s each on one H100.", "single points in r²SCAN, with the search for lower states, in our DFT code, 9 runs (105 to 106 atoms): 64 to 887 s each on 8 vCPUs (AMD EPYC 9755, Intel Xeon).", "single points in r²SCAN, then r²SCAN+rVV10, then PBEsol, with the search for lower states, in our DFT code, 5 runs (106 atoms): 72 to 102 s each on 8 vCPUs (AMD EPYC 9755).", "single points in HSE06, then DD-PBE0, with the search for lower states, in our DFT code, 5 runs (106 atoms): 14 to 19 s each on one H100.", "relaxations of the film with the guest taken out, in r²SCAN at the searches' cutoff, in our DFT code, 3 runs (105 atoms): 159 to 467 s each on 4 vCPUs (AMD EPYC 9755, Intel Xeon).", "a stretch of the search for hops, in r²SCAN at the searches' cutoff, in our DFT code, 2 runs (106 atoms): 291 to 621 s each on one H100.", "saddles from proposed paths, in r²SCAN at the searches' cutoff, in our DFT code (106 atoms): 87 s on one H100."]}